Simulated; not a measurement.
{"formula": "Ba2SeS", "space_group": "I4_1/amd", "property": "Bader charges", "method": {"name": "r²SCAN+rVV10, with Bader's analysis of the density", "program": "our DFT code", "known_error": "In our tests on over 100 crystals, our DFT code's and VASP's mean charges of an element differed by 0.01 e in the median, and by about 0.3 e at most, in perchlorates, where our DFT code's match a calculation with all the electrons."}, "notes": ["A Bader charge is not an oxidation state: in a salt it's usually smaller, and in an alloy it also counts how the atoms share the space.", "Our own script averages the atoms' charges, and gives any maximum of the density on a bond between two like atoms of a non-metal or metalloid to those atoms.", "The remaining notes are on the crystal's structure and ground state.", "The gap in r²SCAN+rVV10 is typically 20 to 30% too narrow, by our tests."], "structure": {"origin_choice": 2, "cell": {"a": 6.506, "c": 12.989}, "sites": [["Ba", "8e", 0, 0.25, 0.1301], ["Se", "4a", 0, 0.75, 0.125], ["S", "4b", 0, 0.25, 0.375]], "relaxed_in": "r²SCAN+rVV10", "starting_structure": "a calculated one from the Alexandria database"}, "values": {"mean_charges_e": {"Ba": 1.45, "Se": -1.43, "S": -1.47}, "mean_basin_volumes_Å3": {"Ba": 28.2, "Se": 42.4, "S": 38.7}}, "ground_state": {"method": "r²SCAN+rVV10", "program": "our DFT code", "energy_above_hull_meV_per_atom": 7, "magnetic_order": "none"}, "run_times": {"this_property": ["Our DFT code, r²SCAN+rVV10 single point with Bader charges (8 atoms, 147 k-points): 18 s on 4 vCPUs (AMD EPYC)."]}}